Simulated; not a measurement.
{"formula": "BaZnPF", "space_group": "P4/nmm", "property": "point defect", "of": {"defect": "P vacancy"}, "method": {"name": "DD-RSH-CAM supercell at one k-point, with the atoms held where r²SCAN left them after a search in PBEsol, and corrected for its size", "program": "VASP 6.6.1, with our DFT code for the band gap and the permittivities, and pydefect 0.10.1 for the correction", "known_error": "Seven anion vacancies' levels were 0.2 eV from measured ones on average."}, "notes": ["Charges from +3 to +1 were calculated, in a supercell of 64 atoms whose images lie 11.7 Å apart. There, at one mean-value k-point, away from Γ, VASP relaxed seven defect structures with PBEsol, and then, with r²SCAN, the best at each charge that the defect held. A relaxation stops, often at its first step in the second functional, once it is predicted to gain under 4 meV more in the first or 8 meV in the second, and that gain is counted. One that runs out of steps may have up to 50 meV left. The size correction (after Kumagai and Oba) uses a static permittivity of 12.8 to 17.4 by axis."], "values": {"host_band_gap_eV": 1.74, "stable_charges": [3, 2, 1, 0], "further_charges_may_be_stable": true, "transition_levels": [{"charges": "+3/+2", "above_valence_band_eV": 0.12, "below_conduction_band_eV": 1.63}, {"charges": "+2/+1", "above_valence_band_eV": 0.29, "below_conduction_band_eV": 1.45}, {"charges": "+1/0", "above_valence_band_eV": 1.73, "below_conduction_band_eV": 0.01, "kind": "shallow donor"}]}, "structure": {"origin_choice": 2, "cell": {"a": 4.141, "c": 9.497}, "sites": [["Ba", "2c", 0.25, 0.25, 0.3312], ["Zn", "2a", 0.75, 0.25, 0], ["P", "2c", 0.25, 0.25, 0.8531], ["F", "2b", 0.75, 0.25, 0.5]], "relaxed_in": "r²SCAN", "starting_structure": "a measured one from the Crystallography Open Database"}, "ground_state": {"method": "r²SCAN", "program": "our DFT code", "energy_above_hull_meV_per_atom": 0, "magnetic_order": "none"}, "notes_on_the_results": {"notes": ["VASP then ran DD-RSH-CAM on three of the defect's structures and on the perfect cell, with the atoms held. Those are the states that were stable in r²SCAN or might become so, and the hybrid hasn't tested any other charge. The valence-band top is the perfect cell's highest level, moved by r²SCAN's step from its k-point to the true top, and the gap of 1.7 eV is DD-RSH-CAM's by our DFT code. DD-RSH-CAM's share of exact exchange falls from 100% at short range to 16% at long range, which is the inverse of the crystal's electronic permittivity, and is half way between at 0.4 Å.", "As the Fermi level rises through the gap, the defect's charge goes from +3 to +2, then +1, then 0. (+3/+2) lies 0.12 eV above the valence-band top and 1.63 eV below the conduction-band bottom. (+2/+1) lies 0.29 eV above the valence-band top and 1.45 eV below the conduction-band bottom. (+1/0) is shallow: no supercell had that charge, and a hydrogen-like model with a calculated band mass of 0.26 free-electron masses binds it by roughly 0.014 eV. No negative state was found to be stable in the gap.", "Counting from the valence-band top, the study from r²SCAN's energies, in HSE06's gap of 1.2 eV, has (+1/0) shallow, about 0.014 eV from the conduction-band bottom by a hydrogen-like model.", "At a charge of +3, its 4 nearest Zn (at first 2.50 Å away) move about 0.4 Å outwards. At a charge of +2, with one unpaired electron and 63% of the atoms' spin on four Zn and four P, its 4 nearest Zn (at first 2.50 Å away) move about 0.2 Å outwards. At a charge of +1, its 4 nearest Zn (at first 2.50 Å away) move about 0.05 Å inwards.", "No run was made at a charge of 0, so a deeper state there isn't ruled out. No run was made at a negative charge, since the search stops where PBEsol shows no level of the defect's own for more electrons, so such a state isn't ruled out. That near the valence-band top, and at so high a charge, (+3/+2) and (+2/+1) may not lie in the gap at all, given the error of the correction for the cell's size.", "A shallow level's depth isn't the hybrid's own, since the model takes its mass and permittivity from the study in r²SCAN. The charge +2 is stable by only 0.08 eV, which is within this method's error, so it may not be stable at all. In our tests on seven alkali halides, DD-RSH-CAM's gap was within 0.45 eV of the measured one in five, and 0.8 and 1.3 eV too wide in the two fluorides. So this gap may be too wide, and levels may lie nearer one edge or both than is given.", "The remaining notes are on the crystal's structure and ground state.", "At its size, the gap in r²SCAN is typically 20 to 40% too narrow, by our tests, and can be under half the real one."]}, "run_times": {"this_property": ["Our DFT code, r²SCAN DFPT permittivity and Born charges with their ground state (8 atoms, 256 k-points, further k-points of its own for the field's response): 37 s on 16 vCPUs (AMD EPYC).", "Our DFT code, RPA@r²SCAN dielectric matrix at one q-point with its ground state (8 atoms, 4 k-points, 679 empty bands, 150 eV screening cutoff): 15 s on 16 vCPUs (Intel Xeon).", "Our DFT code, DD-RSH-CAM single point (8 atoms, 147 k-points): 35 s on 16 vCPUs (Intel Xeon).", "Our DFT code, r²SCAN single point (8 atoms, 64 k-points): 8 s on 4 vCPUs (AMD EPYC).", "Our DFT code, HSE06 single point (8 atoms, 147 k-points): 25 s on 16 vCPUs (Intel Xeon).", "Our DFT code, r²SCAN single point with band energies (8 atoms, 147 k-points, bands at 4 k-points): 6 s on 4 vCPUs (Intel Xeon).", "Our DFT code, r²SCAN DFPT Γ-point phonons, permittivity and Born charges with their ground state (8 atoms, 256 k-points, further k-points of its own for the field's response): 48 s on 16 vCPUs (AMD EPYC).", "pydefect, finite-size charge corrections, 13 runs: 2 to 4 s each on 4 vCPUs, summing to 32 s.", "Its runs, timed or not, include those on the perfect crystal, and the semilocal search for the defect's structures."]}}